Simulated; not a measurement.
{"formula": "TiIn", "space_group": "Pnma", "property": "Bader charges", "method": {"name": "r²SCAN, with Bader's analysis of the density", "program": "our DFT code", "known_error": "In our tests on over 100 crystals, our DFT code's and VASP's mean charges of an element differed by 0.01 e in the median, and by about 0.3 e at most, in perchlorates, where our DFT code's match a calculation with all the electrons."}, "notes": ["A Bader charge is not an oxidation state: in a salt it's usually smaller, and in an alloy it also counts how the atoms share the space.", "Our own script averages the atoms' charges, and gives any maximum of the density on a bond between two like atoms of a non-metal or metalloid to those atoms.", "Electrons between the atoms, as in an electride, count as an atom's unless the density has a maximum there.", "The remaining notes are on the crystal's structure and ground state.", "r²SCAN can give a metal moments that are too large, or that the real one lacks, and can choose the wrong order."], "caution": "The crystal's structure or ground state is in some doubt; see the notes after the results.", "structure": {"cell": {"a": 5.682, "b": 4.717, "c": 5.834}, "sites": [["Ti", "4c", 0.0947, 0.25, 0.1164], ["In", "4c", 0.1073, 0.25, 0.6221]], "relaxed_in": "r²SCAN", "starting_structure": "a calculated one from the Open Quantum Materials Database"}, "values": {"mean_charges_e": {"Ti": 0.87, "In": -0.87}, "mean_basin_volumes_Å3": {"Ti": 14.1, "In": 25.0}}, "ground_state": {"method": "r²SCAN", "program": "our DFT code", "energy_above_hull_meV_per_atom": 58, "magnetic_order": "antiferromagnetic"}, "notes_on_the_results": {"notes": ["The remaining notes are on the crystal's structure and ground state.", "The crystal lies 58 meV per atom above another structure of this formula, one from the Materials Project in space group P4/mmm."]}, "run_times": {"this_property": ["Our DFT code, r²SCAN single point with Bader charges (8 atoms, 588 k-points, spin-polarised): 46 s on 16 vCPUs (Intel Xeon)."]}}